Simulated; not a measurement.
{"formula": "GdAu2Si2", "space_group": "I4/mmm", "property": "electric field gradients and quadrupole couplings", "method": {"name": "r²SCAN", "program": "dft", "known_error": "These runs use the DFT code's usual PAW data, as the ground state did."}, "notes": ["The gradients are for atoms at rest. Vzz is the tensor's principal value of largest size. A coupling is the size of eQVzz/h, for the isotope's tabulated quadrupole moment Q (Stone, IAEA, INDC(NDS)-0833, 2021).", "Spin–orbit coupling is left out, which can move the gradients at and beside Gd and Au. In our tests it moved some heavy elements' by next to nothing, and Bi's in Bi₂Se₃ by over half.", "The gradient at Gd is less sure than the known error says: in our tests on three metals, Gd's was 0.4 to 1.6 times the measured one.", "The gradients are those of the magnetic state, whose order, uneven filling of the orbitals or slight distortion can give a site a gradient or an asymmetry that the structure's symmetry forbids. Where it makes a site's atoms differ, the largest is given. An NQR line leaves out the hyperfine field of that order, which would split it.", "The remaining notes are on the crystal's structure and ground state.", "r²SCAN can choose the wrong magnetic order in a metal."], "caution": "Some of these results are doubtful; see the notes after them.", "structure": {"cell": {"a": 4.263, "c": 10.2}, "sites": [["Gd", "2a", 0, 0, 0], ["Au", "4d", 0, 0.5, 0.25], ["Si", "4e", 0, 0, 0.3872]], "relaxed_in": "r²SCAN", "starting_structure": "a measured one from the Crystallography Open Database"}, "values": {"sites": {"Gd": {"Vzz_1e21_V_per_m2": 0.18, "asymmetry": 0.46, "isotope": "155Gd", "quadrupole_coupling_size_MHz": 5.39, "highest_NQR_line_MHz": 2.79}, "Au": {"Vzz_1e21_V_per_m2": -12.5, "asymmetry": 0.01, "Vzz_axis": "along c", "isotope": "197Au", "quadrupole_coupling_size_MHz": 165, "highest_NQR_line_MHz": 82.6}, "Si": {"Vzz_1e21_V_per_m2": 0.16, "asymmetry": 0.35}}}, "ground_state": {"method": "r²SCAN", "program": "dft", "energy_above_hull_meV_per_atom": 0, "magnetic_order": "antiferromagnetic"}, "notes_on_the_results": {"notes": ["By Löwdin's projections in the DFT code, Au's d orbitals hold 9.58 electrons, and dxy + dx²−y² − (dxz + dyz)/2 − dz² is +0.03, with z along the axis of Vzz. These counts move charge from anions to cations, so they compare only between sites with like neighbours, and to about 0.03 electron. A positive imbalance makes Vzz more positive, but uneven p orbitals, which aren't counted, often outweigh it.", "The gradient at Au is less sure than the known error says. Those of linear gold(I) were 11 to 38% too small, and those of square-planar gold(III) up to 1.9 mm/s off, most of all where the measured one is near zero.", "At Gd and Si, a coarser mesh of k-points may change the gradient by up to a quarter, or by 0.04 × 10²¹ V/m² where it is small."]}, "run_times": {"this_property": ["r²SCAN single point with electric field gradients (10 atoms, 2,304 k-points, spin-polarised): 4.7 min on 16 vCPUs (Intel Xeon).", "r²SCAN single point with electric field gradients on a coarser k-mesh as a check (10 atoms, 1,080 k-points, spin-polarised): 71 s on 16 vCPUs (Intel Xeon).", "r²SCAN single point (10 atoms, 512 k-points, spin-polarised): 70 s on 16 vCPUs (AMD EPYC).", "Together these used 1.9 vCPU-hours."]}}